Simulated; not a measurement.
{"formula": "La4InBiO", "space_group": "Cmcm", "property": "magnetic ground state among collinear orders", "method": {"name": "r²SCAN+rVV10", "program": "dft", "known_error": "On metals with no moment on V to Ni or in an f shell in our tests, it told rightly whether a magnet has a net moment or is an antiferromagnet in 4 of 7, gave moments to 7 of 18 that have no magnetic order, and made weak magnets' moments several times too large. Its competing phases and elements may have used any of our builds. Put on one zero, their energies agreed within 0.13 meV per atom in nine of ten, but about one magnetic run in fifty ended in another state."}, "notes": ["The moments are spins alone, and a site's is that within a sphere whose radius is about 0.4 of its atom's shortest bond.", "A label such as La1 counts that element's sites, in the structure's order.", "The values with spin–orbit coupling rest on a further run, with no atom moved and the spins started along c. All the others leave it out.", "The polarisation is averaged over about 0.1 eV.", "r²SCAN+rVV10 can give a metal moments that are too large, or that the real one lacks, and can choose the wrong order."], "caution": "Some of these results are doubtful; see the notes after them.", "structure": {"cell": {"a": 6.798, "b": 18.253, "c": 6.735}, "sites": [["La", "4c", 0, 0.0631, 0.25], ["La", "4c", 0, 0.4213, 0.25], ["La", "8d", 0.25, 0.25, 0], ["In", "4c", 0, 0.8846, 0.25], ["Bi", "4c", 0, 0.6116, 0.25], ["O", "4c", 0, 0.2923, 0.25]], "relaxed_in": "r²SCAN+rVV10", "starting_structure": "a calculated one from the Alexandria database"}, "values": {"magnetic_order": "ferromagnetic", "kind_of_order_is_decided_in_this_method": true, "net_moment_μB_per_formula_unit": 1.56, "magnetisation_T": 0.087, "site_moments_μB": {"La1": 0.22, "La2": 0.05, "La3": 0.08, "In": -0.06}, "spin_polarisation_at_fermi_level_percent": 36, "with_spin_orbit": {"sizes_of_spin_moments_μB": {"La": {"from": 0.04, "to": 0.21}}, "net_spin_moment_μB_per_formula_unit": 1.49}, "without_it_on_the_same_k_points": {"sizes_of_spin_moments_μB": {"La": {"from": 0.04, "to": 0.21}}, "net_spin_moment_μB_per_formula_unit": 1.49}, "list_of_orders": [{"order": "parallel spins", "energy_meV_per_magnetic_atom": 0}, {"order": "spins opposed in none of the La1–La1 pairs at 4.08 Å, none at 6.80 Å and all at 8.33 Å", "energy_meV_per_magnetic_atom": 7.0}, {"order": "spins opposed in none of the La1–La1 pairs at 4.08 Å, half at 6.80 Å and 1/4 at 8.33 Å", "energy_meV_per_magnetic_atom": 23}, {"order": "spins opposed in none of the La1–La1 pairs at 4.08 Å, all at 6.80 Å and half at 8.33 Å", "energy_meV_per_magnetic_atom": 37}]}, "ground_state": {"method": "r²SCAN+rVV10", "program": "dft", "energy_above_hull_meV_per_atom": 81}, "notes_on_the_results": {"notes": ["By their coarse meshes of k-points, the list's energies can be several meV off.", "This is the lowest state found from ten collinear starts. The list's distances and energies, per magnetic atom, are from rougher runs with fewer k-points, on the structure relaxed from parallel spins. With the two compared states relaxed and with the full k-points, the best other state lies 4.2 meV per magnetic atom higher. Most of the moment lies outside the spheres of the atoms that count as magnetic, so these energies aren't couplings between those atoms' spins. The list leaves out further states, from +42 up. The atoms that count as magnetic here are 1/4 of the La."]}}